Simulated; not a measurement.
{"formula": "EuZrSe3", "space_group": "Pnma", "property": "dilute substitutional solute", "of": {"solute": "B", "on_the_site_of": "Se"}, "method": {"name": "r²SCAN supercell, relaxed in a fixed cell and corrected for its strain", "program": "dft", "known_error": "In pure non-magnetic metals, plain r²SCAN missed 22 measured heats of solution by 0.13 eV on average and up to 0.5, 32 changes of volume by 0.6 Å³ and up to 3.8, with transition metals' the worst, and 18 bindings with a vacancy by 0.07 eV and up to 0.2, and all three heats at saturation were 0.3 to 0.7 eV too high; no compound was checked; no magnet was checked in this functional."}, "notes": ["An element's sites are numbered in the order in which the structure lists them.", "The remaining notes are on the crystal's structure and ground state.", "r²SCAN can make the volume of a compound of divalent Eu 5% too small.", "r²SCAN can choose the wrong magnetic order in a metal."], "caution": "The crystal's structure or ground state is in some doubt; see the notes after the results.", "values": {"heat_of_solution_from_its_element_eV": null, "heat_of_solution_at_saturation_eV": null, "change_of_volume_Å3_per_solute_atom": null}, "structure": {"cell": {"a": 8.949, "b": 3.961, "c": 14.302}, "sites": [["Eu", "4c", 0.0581, 0.25, 0.179], ["Zr", "4c", 0.3264, 0.25, 0.946], ["Se", "4c", 0.2057, 0.25, 0.7807], ["Se", "4c", 0.3427, 0.25, 0.5188], ["Se", "4c", 0.4861, 0.25, 0.1092]], "relaxed_in": "r²SCAN", "starting_structure": "a measured one from the Crystallography Open Database"}, "ground_state": {"method": "r²SCAN", "program": "dft", "energy_above_hull_meV_per_atom": 8, "magnetic_order": "antiferromagnetic", "kind_of_order_is_decided_in_this_method": false}, "notes_on_the_results": {"notes": ["One atom of B took the place of one of Se in an antiferromagnetic supercell of 60 atoms that repeats every 9.8 Å, and the atoms were relaxed in the fixed cell. Each of three unlike sites was calculated.", "With the B on Se3, a check fails. It seems to shift the Fermi level of so small a supercell, which can make its energy far too high. So the numbers below are only as calculated, and none counts as a value.", "Its heat of solution on Se3 is 3.28 eV, counted from α-rhombohedral B (space group R-3m). That is for the growth of the host that favours the solute most, with a chemical potential, counted from the element at 0 K, of −1.34 eV for Se, in equilibrium with solid EuSe from the Materials Project, solid ZrSe₂ from the Materials Project and solid EuZr₄Se₈ (structure by analogy). The heat would be 4.01 eV on Se2 and 4.57 eV on Se1. At saturation the heat on Se3 is 3.85 eV, with chemical potentials, counted from the elements at 0 K, of −0.09 eV for B and −0.86 eV for Se, in equilibrium with solid ZrSe₂ from the Materials Project and solid ZrB₂ from the Materials Project. The higher the heat at saturation, the less dissolves there. The other elements' sites weren't calculated, and may be cheaper.", "With the B on Se3, relaxing moves the nearest atoms: 3 Zr by 0.25 to 0.40 Å inwards; 1 Eu by 0.45 Å inwards. The B ends 0.38 Å off the site, and as nearest neighbours has 3 Zr at 2.24 Å and 1 Eu at 2.86 Å. By the cell's stress and the host's bulk modulus, each atom of B would shrink the crystal by 6.2 Å³, or 24% of a mean atom's volume. One Eu lies 8.4 Å away, about as far as the supercell reaches, yet its bond to one Se, which is 5.9 Å from the defect, goes from 3.42 to 3.55 Å. So the distortion may be that of the defect and its copies together, and a lone one's may differ. The B has next to no moment.", "On Se2 the B would change the volume by −7.3 Å³, has a moment of 0.27 μB, and has 2 Zr at 2.31 Å and 2 Eu at 3.00 Å. On Se1 it would change the volume by −7.2 Å³, has a moment of 0.60 μB, and has 1 Zr at 2.21 Å.", "No site between the atoms was calculated. Each cell was relaxed again after the B had been pushed 0.3 Å off its place, so that no symmetry could hold it. That gained no more than 0.02 eV. A lower form may still have been missed. Zero-point motion and the entropy of vibrations are left out.", "The remaining notes are on the crystal's structure and ground state.", "The magnetic order is undecided, since the lowest states are too close to rank with confidence.", "r²SCAN puts europium's filled 4f states too high, which often closes a gap. In that functional the crystal's electrons nearly fill whole bands, so the real one may well be a semiconductor."]}, "run_times": {"this_property": ["Choice of a supercell: 2 s on 16 vCPUs (AMD EPYC).", "r²SCAN single point, 5 runs (spin-polarised): from 5.2 min (20 atoms, 336 k-points) to 29 min (60 atoms, 112 k-points) on 16 vCPUs (Intel Xeon), summing to 73 min.", "r²SCAN single point (60 atoms, 112 k-points, spin-polarised): 46 min on 32 vCPUs (Intel Xeon).", "r²SCAN relaxation in a fixed cell, 9 runs (60 atoms, 12 k-points, spin-polarised): from 4.8 min (5 steps) to 31 min (9 steps) on 16 vCPUs (Intel Xeon), summing to 94 min.", "Together these used 69 vCPU-hours.", "Its runs, timed or not, include those on the perfect crystal, but not any shared ones behind its elements' energies and its competing phases."]}}